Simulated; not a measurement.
{"formula": "MnSbO4", "space_group": "Cmmm", "property": "band gap", "method": {"name": "HSE06, without phonons or spin–orbit coupling, but for the values that name the coupling", "program": "dft", "known_error": "In our tests on 44 magnetic insulators of 3d metals, HSE06 missed the measured gap, mostly an edge of absorption, by 0.7 eV on average, and was usually too wide."}, "notes": ["Whether the gap is direct is judged in the zone of the magnetic cell, which is twice as large as the crystal's primitive cell and folds its bands.", "Excitations within a partly filled d shell can absorb light far below this gap.", "That is with the moments along c, and is only an estimate, since a magnet's band edges may be other states in the two methods.", "The remaining notes are on the crystal's structure and ground state.", "r²SCAN+U+rVV10 can choose the wrong magnetic order, or give one to a crystal that really has none."], "caution": "The crystal's structure or ground state is in some doubt; see the notes after the results.", "values": {"band_gap_eV": 3.36, "gap_type": "indirect", "least_direct_gap_eV": 3.45, "band_gap_with_spin_orbit_eV": 3.36, "sizes_of_the_largest_moments_within_atomic_spheres_μB": {"Mn": 3.36}}, "structure": {"cell": {"a": 6.427, "b": 7.011, "c": 3}, "sites": [["Mn", "2a", 0, 0, 0], ["Sb", "2c", 0.5, 0, 0.5], ["O", "4h", 0.1907, 0, 0.5], ["O", "4i", 0, 0.3151, 0]], "relaxed_in": "r²SCAN+U+rVV10 (U = 1.7 eV on Mn)", "starting_structure": "a calculated one from the Materials Project"}, "ground_state": {"method": "r²SCAN+U+rVV10", "program": "dft", "energy_above_hull_meV_per_atom": 0, "band_gap_eV": 1.83, "band_gap_with_spin_orbit_eV": 1.83, "magnetic_order": "antiferromagnetic"}, "notes_on_the_results": {"notes": ["Spin–orbit coupling doesn't change the gap in r²SCAN+U+rVV10 on this structure, and so is taken not to change HSE06's.", "The remaining notes are on the crystal's structure and ground state.", "The crystal's relaxation moved far from the starting structure.", "The crystal's relaxation began in space group P2/m with 6 atoms in the primitive cell, and ended within 0.03 Å of the higher symmetry of space group Cmmm.", "The crystal's strongest bonds, judged by their lengths, formed layers before its relaxation, and now form a three-dimensional network.", "Only estimates put some other structures of this formula higher, so one may still be lower. They rest partly on a stored DFT result in the DFT code's r²SCAN+U, shifted by a fit to the scale of the DFT code's r²SCAN+U+rVV10, and partly on a structure that a learned potential relaxed, and DFT didn't."]}, "run_times": {"this_property": ["HSE06 single point with band energies (12 atoms, 50 k-points, bands at 7 k-points, spin-polarised): 20 s on 16 vCPUs (Intel Xeon)."]}}